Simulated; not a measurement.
{"formula": "K4LiPu3O8", "space_group": "C2/m", "property": "orbital make-up of the electronic states", "method": {"name": "r²SCAN+U (U = 1 eV on Pu), with Löwdin's projections of the states", "program": "dft", "known_error": "We haven't tested it with a U on an f shell, and without a U another choice of orbitals often changes a share by 10 to 60% of itself, and typically moves a centre by 0.1 eV, or by 0.3 for an early metal's d and 0.7 for a metal's p."}, "notes": ["The DFT code projects the states on free atoms' orbitals, made orthogonal by Löwdin's method, and our own script averages over energy, so counts and shares are approximate.", "A shell's centre is the mean energy of the middle 80% of its filled states, over all its element's atoms, and its marks are the means around their 10% and 90% points. Its count includes its share of the bonds, so a formally empty shell has one too.", "What a shell has below the lowest energy that is counted, as in the 2s bands of N, O and F, is left out, so its count can be short.", "Energies are from the Fermi level, and states are counted down to −12 eV, or −17 for K 3p. A shell may have gaps between its marks, so its centre is a mean and needn't be a level. Weight in a distant band can pull a mark far out, and the centre too.", "The U lowers the filled states of the shell that it acts on and raises the empty ones, so these figures depend on its size.", "In reality the 5f states of Pu are much changed by spin–orbit coupling and by correlation, which are left out, so their figures are only a rough guide.", "Densities of states are of both spins, and are converged to about 5%, except beside narrow peaks and in dips. Those at the Fermi level are averaged over about 0.1 eV, so beside a steep edge they take in its tail.", "The empty d shell of K isn't projected on, though those of Ca, Sr and Ba are. So the other atoms' figures take in part of that weight, and can read up to about a fifth higher than they would beside one of those three.", "The rest of the states lies in shells that aren't named, such as most elements' outer s, or in no orbital, as between the atoms. Most metals' empty p shells aren't projected on, so their neighbours' counts and shares take in part of that weight.", "The d shell of Pu is wide enough to take in part of the neighbours' states, so its weight in the filled states and at the Fermi level can be too high.", "The remaining notes are on the crystal's structure and ground state.", "r²SCAN+U can choose the wrong magnetic order, or give one to a crystal that really has none.", "With a U, an order of the f orbitals can distort a crystal far more than it really does."], "caution": "The crystal's structure or ground state is in some doubt; see the notes after the results.", "values": {"filled_shells": {"K 3p": {"electrons_per_atom": 5.9, "centre_eV": -15.02, "lower_mark_eV": -15.5, "upper_mark_eV": -14.4}, "Pu 6d": {"electrons_per_atom": 1.4, "centre_eV": -4.6, "lower_mark_eV": -5.4, "upper_mark_eV": -3.3}, "Pu 5f": {"electrons_per_atom": 4.9, "centre_eV": -2.18, "lower_mark_eV": -4.2, "upper_mark_eV": -0.9}, "O 2p": {"electrons_per_atom": 4.9, "centre_eV": -3.98, "lower_mark_eV": -5.1, "upper_mark_eV": -2.8}}, "mean_states_per_eV_per_atom_in_ranges_from_the_fermi_level": {"−1.5 to 0 eV": 0.21, "−0.3 to 0 eV": 0.21, "0 to 0.3 eV": 0.14, "0 to 1.5 eV": 0.34}, "shares_at_the_fermi_level_percent": {"Pu 5f": 91, "O 2p": 4, "Pu 6d": 3, "the rest": 2}}, "structure": {"cell": {"a": 12.153, "b": 7.009, "c": 7.374, "beta": 123.27}, "sites": [["K", "2a", 0, 0, 0], ["K", "2b", 0, 0.5, 0], ["K", "4e", 0.25, 0.25, 0], ["Li", "2c", 0, 0, 0.5], ["Pu", "2d", 0, 0.5, 0.5], ["Pu", "4f", 0.25, 0.25, 0.5], ["O", "4i", 0.2399, 0, 0.6872], ["O", "4i", 0.2705, 0, 0.3063], ["O", "8j", 0.0232, 0.2714, 0.3121]], "relaxed_in": "r²SCAN+U (U = 1 eV on Pu)", "starting_structure": "a calculated one from the Alexandria database"}, "ground_state": {"method": "r²SCAN+U", "program": "dft", "energy_above_hull_meV_per_atom": 48, "magnetic_order": "ferrimagnetic", "kind_of_order_is_decided_in_this_method": false}, "notes_on_the_results": {"notes": ["Within 1.5 eV of the Fermi level the density of states, per eV and atom and averaged over about 0.1 eV, is highest (0.97) at the lower end of that range. Unaveraged, it is under 0.002, as in a gap or a very light band, from about −0.92 to −0.18 eV.", "The remaining notes are on the crystal's structure and ground state.", "The crystal's structure is within 0.1 Å of space group R-3m.", "The crystal's relaxation began in space group R-3m with 16 atoms in the primitive cell, and didn't keep that symmetry.", "The ground state's moments on plutonium are the spins alone, without the orbital moments that spin–orbit coupling brings. The real moments on plutonium, and their order, may be quite different, or they may vanish.", "The magnetic order is undecided, since the lowest states are too close to rank with confidence.", "Against the structure on which the magnetic orders were first compared, the lowest one's relaxation shifts atoms by up to 0.05 Å.", "The electrons with a U may settle in several states, and this is the lowest that a search found in this cell.", "The ground state's Fermi level lies about 0.2 eV above a gap of about 0.8 eV, with 1 electron between them for every 16 atoms.", "The crystal comes out as a metal with its U, which suits insulators: a U favours moments, and an order of charges or orbitals that would open a gap can be missed."]}, "run_times": {"this_property": ["r²SCAN+U single point with density of states (16 atoms, 294 k-points, 1,859-point k-mesh for the density of states, spin-polarised): 5.7 min on 16 vCPUs (Intel Xeon)."]}}